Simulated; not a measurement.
{"formula": "Cu4TiTe4", "space_group": "I-42m", "property": "Raman spectrum", "method": {"name": "harmonic modes at Γ, from force constants, Born charges and Raman tensors by perturbation theory in r²SCAN, with Placzek's formula for a powder's areas at 532 nm and 300 K, off resonance", "program": "The DFT code, with our own scripts for the modes, their symmetries and their areas", "known_error": "In our tests on 40 insulators, half of 110 measured Raman lines were met within 1.4%, and nine in ten within 7%; the line of largest area was the one that is measured strongest in 8 of 10 crystals (whose spectra we took from memory), and no efficiency was set against a measured one."}, "notes": ["Strongest means of largest area. Widths aren't calculated, and a narrow line may stand taller.", "Only a few kinds of bond are examined in naming a mode's motion, so it may also stretch others.", "Polar modes are given at their transverse frequencies, with only the Raman area that is scattered within about 15 cm⁻¹ of those. Their longitudinal and oblique waves scatter at other frequencies, and are left out of the lines, the total and the shares.", "Copper's filled 3d levels lie too high in r²SCAN, which often makes the gap far too narrow, so the electrons' response may be several times too large.", "Stability away from Γ wasn't calculated.", "The values leave out spin–orbit coupling.", "The remaining notes are on the crystal's structure and ground state.", "r²SCAN puts Cu's and Ag's filled d levels too high, so such a compound's gap is typically 0.6 to 1.1 eV too narrow, and can close."], "caution": "Some of these results are doubtful; see the notes after them.", "values": {"lines_allowed_by_symmetry": 15, "strongest_line_cm-1": 191, "strongest_line_percent_of_area": 50, "strongest_line_efficiency_1e-9_per_cm_per_sr": 21000, "total_efficiency_1e-9_per_cm_per_sr": 41000, "lines": [{"frequency_cm-1": 64, "symmetry": "E", "area_percent_of_strongest": "<1", "kinetic_energy_and_motion": "Te 64%, Cu 36%"}, {"frequency_cm-1": 81, "symmetry": "E", "area_percent_of_strongest": 1, "kinetic_energy_and_motion": "Cu 62%, Te 36%"}, {"frequency_cm-1": 95, "symmetry": "A1", "area_percent_of_strongest": 5, "kinetic_energy_and_motion": "Cu 53%, Te 47%"}, {"frequency_cm-1": 117, "symmetry": "E", "area_percent_of_strongest": 43, "kinetic_energy_and_motion": "Cu 63%, Te 31%; stretches Cu–Te"}, {"frequency_cm-1": 124, "symmetry": "B1", "area_percent_of_strongest": 7, "kinetic_energy_and_motion": "Te 100%"}, {"frequency_cm-1": 127, "symmetry": "B2", "area_percent_of_strongest": 15, "kinetic_energy_and_motion": "Te 83%"}, {"frequency_cm-1": 140, "symmetry": "B2", "area_percent_of_strongest": "<1", "kinetic_energy_and_motion": "Cu 95%; stretches Cu–Te"}, {"frequency_cm-1": 143, "symmetry": "E", "area_percent_of_strongest": 8, "kinetic_energy_and_motion": "Cu 69%, Te 20%; stretches Cu–Te"}, {"frequency_cm-1": 148, "symmetry": "A1", "area_percent_of_strongest": 12, "kinetic_energy_and_motion": "Te 80%, Cu 20%"}, {"frequency_cm-1": 163, "symmetry": "E", "area_percent_of_strongest": 2, "kinetic_energy_and_motion": "Cu 67%, Te 33%; stretches Cu–Te"}, {"frequency_cm-1": 166, "symmetry": "B2", "area_percent_of_strongest": 4, "kinetic_energy_and_motion": "Cu 67%, Te 32%; stretches Cu–Te"}, {"frequency_cm-1": 181, "symmetry": "E", "area_percent_of_strongest": "<1", "kinetic_energy_and_motion": "Cu 67%, Te 31%; stretches Cu–Te"}, {"frequency_cm-1": 191, "symmetry": "A1", "area_percent_of_strongest": 100, "kinetic_energy_and_motion": "Te 74%, Cu 26%; stretches Cu–Te"}, {"frequency_cm-1": 277, "symmetry": "E", "area_percent_of_strongest": "<1", "kinetic_energy_and_motion": "Ti 74%, Te 22%; stretches Ti–Te"}, {"frequency_cm-1": 281, "symmetry": "B2", "area_percent_of_strongest": "<1", "kinetic_energy_and_motion": "Ti 76%, Te 21%; stretches Ti–Te"}], "optical_modes_by_where_symmetry_allows_them": {"Raman": "3A1 + B1", "Raman and infrared": "4B2 + 7E", "neither Raman nor infrared": "2A2"}, "mean_electronic_permittivity": 11.85}, "structure": {"cell": {"a": 5.959, "c": 12.052}, "sites": [["Cu", "4c", 0, 0.5, 0], ["Cu", "4e", 0, 0, 0.2367], ["Ti", "2a", 0, 0, 0], ["Te", "8i", 0.2426, 0.2426, 0.3745]], "relaxed_in": "r²SCAN", "starting_structure": "a calculated one, made by putting other elements into a structure from the Materials Project or the Crystallography Open Database and relaxing it with the learned potential PET-OMat"}, "ground_state": {"method": "r²SCAN", "program": "dft", "energy_above_hull_meV_per_atom": 0, "magnetic_order": "none"}, "notes_on_the_results": {"notes": ["In the vibration at 191 cm⁻¹, with the largest move of an atom taken as 0.1 Å, the first-order changes of length include −0.10 to +0.14 Å for Cu–Te (2.55 to 2.63 Å long, and changing most at 2.63) and −0.08 Å for Ti–Te (2.64 Å long).", "For the three strongest lines, the sites with at least 15% of the kinetic energy are: Te (74%) and Cu2 (26%) in the A1 line at 191 cm⁻¹; Cu2 (47%), Te (31%) and Cu1 (17%) in the E line at 117 cm⁻¹; Te (83%) in the B2 line at 127 cm⁻¹. An element's sites are numbered in the structure's order.", "With a least direct gap of only 1.32 eV in r²SCAN, the Raman strengths are rough, and in our test a gap of 1.2 eV gave ZnO the wrong strongest line. They grow fast as a gap narrows, so any error in the gap shows in them, and a laser of 2.33 eV that is near the real gap, or above it, gives other strengths, by resonance."]}, "run_times": {"this_property": ["r²SCAN DFPT Γ-point phonons, permittivity and Born charges with their ground state (9 atoms, 147 k-points, further k-points of its own for the field's response): 64 s on 16 vCPUs (AMD EPYC).", "r²SCAN DFPT Raman tensors and χ⁽²⁾ with their ground state (9 atoms, 4×4×4 k-mesh, 6×6×6 k-mesh for the density and further k-points of its own for the field's response): 2.1 min on 16 vCPUs (AMD EPYC).", "Together these used 51 vCPU-minutes."]}}